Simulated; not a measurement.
{"formula": "Pb3SeS2", "space_group": "C2/c", "property": "refractive index and optical absorption", "method": {"name": "r²SCAN+rVV10 by independent particles, moved to HSE06's gap, without excitons, local fields, phonons or spin–orbit coupling", "program": "dft", "known_error": "In our test on PbTe, whose gap spin–orbit coupling nearly closes, this method falsely made it a solar cell of 28% efficiency."}, "notes": ["If p, d or f levels of Pb form a band edge, spin–orbit coupling mixes them, which can brighten a weak or forbidden transition, though not one that parity forbids.", "The onsets share the error of HSE06's gap. In our tests on 56 compounds of Tl, Pb or Bi, HSE06 without spin–orbit coupling missed the measured gap by 0.5 eV on average, and was usually too wide.", "The remaining notes are on the crystal's structure and ground state.", "The ground state's two gaps alone don't show whether spin–orbit coupling has inverted the bands.", "Without spin–orbit coupling, the gap in r²SCAN+rVV10 of a compound of Pb, Bi or Po can be far wider than the real one, as it is in PbTe and Bi₂Te₃.", "With spin–orbit coupling a gap in r²SCAN+rVV10 is usually too narrow, unless the bands are inverted, so it needn't be nearer the real one than the gap without."], "caution": "Some of these results are doubtful; see the notes after them.", "structure": {"cell": {"a": 7.354, "b": 12.762, "c": 7.359, "beta": 109.51}, "sites": [["Pb", "4c", 0.25, 0.25, 0], ["Pb", "8f", 0.2411, 0.0866, 0.5015], ["Se", "4e", 0, 0.5805, 0.25], ["S", "4e", 0, 0.2538, 0.25], ["S", "4e", 0, 0.9154, 0.25]], "relaxed_in": "r²SCAN+rVV10", "starting_structure": "a calculated one from the Alexandria database"}, "values": {"refractive_index_at_long_wavelengths": 3.83, "electronic_permittivity": 14.7, "refractive_index_at_589_nm": 4.79, "birefringence_at_long_wavelengths": 0.011, "birefringence_at_589_nm": 0.009, "abbe_number": null, "onset_of_direct_absorption_at_1_per_μm_eV": 0.95, "onset_above_band_gap_eV": 0.17, "onset_of_direct_absorption_at_10_per_μm_eV": 1.89, "direct_absorption_at_589_nm_per_μm": 15, "efficiency_of_an_ideal_solar_cell_0.5_μm_thick_by_direct_absorption_percent": 22.3}, "ground_state": {"method": "r²SCAN+rVV10", "program": "dft", "energy_above_hull_meV_per_atom": 6, "magnetic_order": "none"}, "notes_on_the_results": {"notes": ["Spin–orbit coupling takes much of HSE06's gap, so this spectrum, which lacks it, may be far from the real one.", "Every transition is moved up by 0.20 eV, which makes the least direct gap 0.78 eV, as in HSE06. That is also its band gap, to within 0.02 eV.", "The transition across r²SCAN+rVV10's least direct gap, at Γ, is weak: its Kane energy 2|p|²/m is 0.89 eV, as a mean over polarisations. The first transition at that point whose mean Kane energy is 1 eV or more lies 1.51 eV higher.", "The polarisations' onsets lie close together: their spread, from where one reaches 1 per μm to where all do, is 0.02 eV.", "Up to 8 eV, the mean ε₂, smoothed by 0.1 eV, has peaks of 35 at 3.4 eV and 3.5 at 7.7 eV.", "Light of 589 nm lies above the direct gap, so the index there is the real part of a complex one, which we haven't tested and which can change fast with the wavelength. The mean index rises by 0.4735 from 656 to 486 nm, for an Abbe number of 8.0, which doesn't count, since the crystal absorbs at or near those wavelengths.", "Sunlight (AM1.5G) offers 56.1 mA/cm² above the band gap of 0.77 eV, of which a film 500 nm thick on a mirror, with no reflection at its front, absorbs 49.3. With only the radiative loss of a perfect absorber with that gap, a film's efficiency would be 22.3%.", "Spin–orbit coupling, which is left out, narrows the least direct gap by 0.52 eV, and may move the onsets by as much. A solar cell's efficiency could be far from this one.", "Spin–orbit coupling may invert these bands, which would make this spectrum's edge false."]}, "run_times": {"this_property": ["HSE06 single point with band energies (12 atoms, 60 k-points, bands at 3 k-points): 28 s on 16 vCPUs (AMD EPYC).", "r²SCAN+rVV10 single point with independent-particle optics (12 atoms, 108 k-points, 129 bands, k·p interpolation between the k-points): 33 s on 16 vCPUs (AMD EPYC).", "r²SCAN+rVV10 single point with independent-particle optics (12 atoms, 108 k-points, 1 k-point for the optics, 19 empty bands): 14 s on 16 vCPUs (AMD EPYC).", "Together these used 20 vCPU-minutes."]}}